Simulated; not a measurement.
{"formula": "Ba2Pt4Sn3As", "space_group": "P-4m2", "property": "Bader charges", "method": {"name": "r²SCAN, with Bader's analysis of the density", "program": "our DFT code", "known_error": "In our tests on over 100 crystals, our DFT code's and VASP's mean charges of an element differed by 0.01 e in the median, and by about 0.3 e at most, in perchlorates, where our DFT code's match a calculation with all the electrons."}, "notes": ["Sites are numbered by element in the order of the structure's list, and are given only where an element's atoms differ by 0.05 e or more.", "A Bader charge is not an oxidation state: in a salt it's usually smaller, and in an alloy it also counts how the atoms share the space.", "Our own script averages the atoms' charges, and gives any maximum of the density on a bond between two like atoms of a non-metal or metalloid to those atoms.", "Electrons between the atoms, as in an electride, count as an atom's unless the density has a maximum there.", "The values leave out spin–orbit coupling."], "structure": {"cell": {"a": 4.761, "c": 10.431}, "sites": [["Ba", "2g", 0, 0.5, 0.255], ["Pt", "1a", 0, 0, 0], ["Pt", "1b", 0.5, 0.5, 0], ["Pt", "2g", 0, 0.5, 0.6156], ["Sn", "1c", 0.5, 0.5, 0.5], ["Sn", "2g", 0, 0.5, 0.8785], ["As", "1d", 0, 0, 0.5]], "relaxed_in": "r²SCAN", "starting_structure": "a calculated one from the Alexandria database"}, "values": {"mean_charges_e": {"Ba": 1.32, "Pt": -1.04, "Sn": 0.56, "As": -0.15}, "charges_of_unlike_sites_e": {"Pt1": -1.02, "Pt2": -1.02, "Pt3": -1.07}, "mean_basin_volumes_Å3": {"Ba": 25.1, "Pt": 25.8, "Sn": 20.7, "As": 20.7}}, "ground_state": {"method": "r²SCAN", "program": "our DFT code", "energy_above_hull_meV_per_atom": 69, "magnetic_order": "none"}, "run_times": {"this_property": ["Our DFT code, r²SCAN single point with Bader charges (10 atoms, 384 k-points): 61 s on 4 vCPUs (Intel Xeon)."]}}